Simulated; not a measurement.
{"formula": "Er5Pt2Bi", "space_group": "I4/mcm", "property": "electric field gradients and quadrupole couplings", "method": {"name": "r²SCAN", "program": "our DFT code", "known_error": "In our tests on 74 crystals, 83 quadrupole couplings of various elements lay typically 10% from the measured ones, and within 25% four times in five, though small ones can be far off."}, "notes": ["Spin–orbit coupling is left out, which can move the gradients at and beside Pt and Bi. In our tests it moved some heavy elements' by next to nothing, and Bi's in Bi₂Se₃ by over half.", "In our tests on five metals of lanthanides with 4f in the core, each relaxed in both codes, our DFT code's and VASP's gradients at atoms other than the lanthanide and Pt differed by up to a quarter, and small ones and their asymmetries by more.", "The remaining notes are on the crystal's structure and ground state.", "Er is calculated as trivalent, with its 4f electrons held in the core, so their moment and levels are left out. Its PAW file is pslibrary's, regenerated with an added f projector that was set by agreement with VASP.", "The ground state's values with spin–orbit coupling are our DFT code's without it, plus the changes that VASP finds in r²SCAN, since our DFT code can't add it with our PAW files that hold 4f electrons in the core."], "caution": "Some of these results are doubtful; see the notes after them.", "structure": {"cell": {"a": 7.715, "c": 13.523}, "sites": [["Er", "4c", 0, 0, 0], ["Er", "16l", 0.1549, 0.6549, 0.1361], ["Pt", "8h", 0.3601, 0.8601, 0], ["Bi", "4a", 0, 0, 0.25]], "relaxed_in": "r²SCAN", "starting_structure": "a calculated one from the Materials Project"}, "values": {"sites": null}, "ground_state": {"method": "r²SCAN", "program": "our DFT code", "energy_above_hull_meV_per_atom": 14, "magnetic_order_without_4f_moments": "none"}, "notes_on_the_results": {"notes": ["The gradients are for atoms at rest. Vzz is the tensor's principal value of largest size, in 10²¹ V/m², and η its asymmetry. C_Q is the size of eQVzz/h, for ²⁰⁹Bi, which has spin 9/2 and Q = −422 mb (arXiv:2503.19488). A site's number counts its element's sites in the structure's order. None is given as a value, since a gradient at Bi didn't settle.", "The gradient at Bi didn't settle, since its Vzz of about +0.23 changes by 0.08 on a coarser mesh of k-points.", "Vzz at other sites: Er1 +18.6, Er2 +6.05 (with η = 0.85, so of unsure sign), Pt +11.3. Vzz at Er is unsure, since the 4f electrons are frozen as a round shell, which leaves out their own gradient.", "At another element's site that isn't called unsure, a coarser mesh of k-points may change the gradient by up to a quarter, or by 0.04 × 10²¹ V/m² where it is small."]}, "run_times": {"this_property": ["Our DFT code, r²SCAN single point with electric field gradients (16 atoms, 600 k-points, 800 eV cutoff): 36 s on 16 vCPUs (AMD EPYC).", "Our DFT code, r²SCAN single point with electric field gradients (16 atoms, 245 k-points, 800 eV cutoff): 63 s on 4 vCPUs (AMD EPYC).", "Together these used 14 vCPU-minutes."]}}